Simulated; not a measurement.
{"formula": "TbCo9Si4", "space_group": "I4/mcm", "property": "electric field gradients and quadrupole couplings", "method": {"name": "r²SCAN", "program": "our DFT code", "known_error": "In our tests on 74 crystals, none a known magnet or with a U, 83 quadrupole couplings lay typically 10% from the measured ones, but small ones can be far off, and in four salts with nearly degenerate d orbitals Fe's Mössbauer splittings were mostly 1.6 to 3 times too large."}, "notes": ["The gradients are for atoms at rest. Vzz is the tensor's principal value of largest size. A coupling is the size of eQVzz/h, for the isotope's tabulated quadrupole moment Q (Stone, IAEA, INDC(NDS)-0833, 2021). A site's number counts its element's sites in the structure's order.", "The gradients are those of the magnetic state, whose order, uneven filling of the orbitals or slight distortion can give a site a gradient or an asymmetry that the structure's symmetry forbids. Where it makes a site's atoms differ, the largest is given. An NQR line leaves out the hyperfine field of that order, which would split it.", "In our tests on five metals of lanthanides with 4f in the core, each relaxed in both codes, our DFT code's and VASP's gradients at atoms other than the lanthanide and Pt differed by up to a quarter, and small ones and their asymmetries by more.", "Any hyperfine field from the 4f moments of Tb is left out.", "The remaining notes are on the crystal's structure and ground state.", "Tb is calculated as trivalent, with its 4f electrons held in the core, so their moment and levels are left out. Its PAW file is pslibrary's, regenerated with an added f projector that was set by agreement with VASP.", "r²SCAN puts the magnetic metals Cr, Fe and Co too low in energy beside many of their compounds, so one that has been made can seem unstable, most of all where that element is among its competing phases.", "r²SCAN can give a metal moments that are too large, or that the real one lacks, and can choose the wrong order."], "caution": "Some of these results are doubtful; see the notes after them.", "structure": {"cell": {"a": 7.647, "c": 11.54}, "sites": [["Tb", "4a", 0, 0, 0.25], ["Co", "4d", 0, 0.5, 0], ["Co", "16k", 0.0684, 0.1961, 0], ["Co", "16l", 0.1296, 0.6296, 0.3194], ["Si", "16l", 0.1673, 0.6673, 0.1247]], "relaxed_in": "r²SCAN", "starting_structure": "a measured one from the Crystallography Open Database"}, "values": {"sites": {"Tb": {"Vzz_1e21_V_per_m2": null}, "Co1": {"Vzz_1e21_V_per_m2": -5.02, "asymmetry": 0.13, "Vzz_axis": "at right angles to c", "isotope": "59Co", "quadrupole_coupling_size_MHz": 51.0, "highest_NQR_line_MHz": 10.9}, "Co2": {"Vzz_1e21_V_per_m2": -2.98, "asymmetry": 0.29, "Vzz_axis": "at right angles to c", "isotope": "59Co", "quadrupole_coupling_size_MHz": 30.3, "highest_NQR_line_MHz": 6.44}, "Co3": {"Vzz_1e21_V_per_m2": 5.14, "asymmetry": 0.01, "Vzz_axis": "at 66° to its shortest bond (to Si)", "isotope": "59Co", "quadrupole_coupling_size_MHz": 52.2, "highest_NQR_line_MHz": 11.2}, "Si": {"Vzz_1e21_V_per_m2": -2.07, "asymmetry": 0.73}}}, "ground_state": {"method": "r²SCAN", "program": "our DFT code", "energy_above_hull_meV_per_atom": 7, "magnetic_order_without_4f_moments": "ferromagnetic"}, "notes_on_the_results": {"notes": ["In 10²¹ V/m², Vzz comes out as +5.64 (asymmetry 0.00) at Tb. That isn't given as a value, since the 4f electrons are frozen as a round shell, which leaves out their own gradient.", "By Löwdin's projections, Co1's d orbitals hold 7.92 electrons, and dxy + dx²−y² − (dxz + dyz)/2 − dz² is −0.27, with z along the axis of Vzz; Co2's d orbitals hold 7.80 electrons, and dxy + dx²−y² − (dxz + dyz)/2 − dz² is −0.02, with z along the axis of Vzz; Co3's d orbitals hold 7.97 electrons, and dxy + dx²−y² − (dxz + dyz)/2 − dz² is +0.11, with z along the axis of Vzz. These counts move charge from anions to cations, so they compare only between sites with like neighbours, and to about 0.03 electron. A positive imbalance makes Vzz more positive, but uneven p orbitals, which aren't counted, often outweigh it.", "At Si, a coarser mesh of k-points may change the gradient by up to a quarter, or by 0.04 × 10²¹ V/m² where it is small."]}, "run_times": {"this_property": ["Our DFT code, r²SCAN single point with electric field gradients, 2 runs (28 atoms, spin-polarised): 62 s (200 k-points) and 79 s (7×7×7 k-mesh) on 16 vCPUs (AMD EPYC).", "Our DFT code, r²SCAN single point (28 atoms, 400 k-points, spin-polarised): 2.1 min on 16 vCPUs (AMD EPYC).", "Together these used 71 vCPU-minutes."]}}